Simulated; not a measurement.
{"formula": "TiB2", "space_group": "P6/mmm", "property": "relaxed structure and ground state", "method": {"name": "B3LYP", "program": "dft", "in_general": "The crystal is relaxed with density functional theory in a plane-wave PAW code, using B3LYP, a hybrid functional that was fitted to molecules, with a fifth of exact exchange, with spin. DFT starts from a learned potential's guess (PET-MAD or PET-OMat) where that lies near the starting structure, and from the starting structure too where the guess goes far. A few collinear magnetic orders are tried wherever a moment survives, and the relaxation keeps the starting symmetry unless such an order lowers it. All this is at 0 K, for perfectly ordered crystals, without zero-point energy, spin–orbit coupling, a Hubbard U or long-range dispersion forces. Here r²SCAN relaxes each crystal first and searches its magnetic orders. B3LYP then relaxes it again on a coarser k-mesh, and its energy is corrected to the usual mesh by the change that r²SCAN shows between the two. In HSE06, where we tested it, that leaves an error of about 2 meV per atom in an insulator, and up to 20 in a metal. Where both functionals give a crystal no moments and a gap of over 0.15 eV, and r²SCAN shows that the coarser mesh displaces its structure, that is corrected in the same way."}, "notes": ["B3LYP began from r²SCAN's result, and ran on a coarser k-mesh. Its energy is corrected to the usual mesh by the change that r²SCAN shows between the two, which in a metal leaves it uncertain by 5 to 20 meV per atom."], "caution": "Some of these results are doubtful; see the notes after them.", "structure": {"cell": {"a": 3.021, "c": 3.255}, "sites": [["Ti", "1a", 0, 0, 0], ["B", "2d", "1/3", "2/3", 0.5]], "relaxed_in": "B3LYP", "starting_structure": "a measured one from the Crystallography Open Database", "before_relaxation": {"space_group": "P6/mmm", "cell": {"a": 3.029, "c": 3.228}, "sites": [["Ti", "1a", 0, 0, 0], ["B", "2d", "1/3", "2/3", 0.5]]}}, "values": {"volume_Å3_per_atom": 8.57, "density_g_per_cm3": 4.49, "magnetic_order": "none"}, "measured": ["Measured at an unlisted temperature: a = 3.029 Å and c = 3.228 Å (Möhr et al., Zeitschrift für anorganische und allgemeine Chemie, 1996; COD 2002799). The relaxed volume is 0.3% larger."], "notes_on_the_results": {"notes": ["Relaxed TiB₂: space group P6/mmm, 3 atoms in the primitive cell, 8.57 Å³ per atom, 4.49 g/cm³", "Neighbours: Ti has 12 B at 2.39 Å and 8 Ti (6 at 3.02 and 2 at 3.25 Å). B has 3 B at 1.74 Å and 6 Ti at 2.39 Å.", "Formation energy: −1.047 eV per atom, from hcp Ti (space group P6_3/mmc) and α-rhombohedral B (space group R-3m).", "Magnetism: no moments. No lower state with moments came from a search in r²SCAN, or from a start with high spins in B3LYP.", "r²SCAN had relaxed the crystal to 8.51 Å³ per atom.", "Band gap (B3LYP): not settled. The run ends with no gap, but an unscreened hybrid keeps a slight overlap of bands that its start had, so a gap of a few tenths of an eV isn't ruled out."]}, "run_times": {"this_calculation": ["r²SCAN single point, 6 runs (3 atoms): from 1 s (10×10×10 k-mesh) to 12 s (1,584 k-points, spin-polarised, light settings) on 4 vCPUs, summing to 28 s.", "r²SCAN relaxation, 2 runs (3 atoms, 5 steps): 14 s (12×12×12 k-mesh) and 18 s (10,164 k-points) on 4 vCPUs.", "B3LYP single point, 3 runs (3 atoms, 10×10×10 k-mesh): from 28 s to 57 s (spin-polarised) on 16 vCPUs (AMD EPYC), summing to 2.1 min.", "B3LYP relaxation (3 atoms, 10×10×10 k-mesh, 5 steps): 1.7 min on 16 vCPUs (AMD EPYC).", "Together these used 65 vCPU-minutes."]}}